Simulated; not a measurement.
{"formula": "Tl2CuNbS4", "space_group": "Fddd", "property": "refractive index and optical absorption", "method": {"name": "r²SCAN+rVV10 by independent particles, moved to HSE06's gap, without excitons, local fields, phonons or spin–orbit coupling", "program": "dft", "known_error": "In our tests on 54 crystals with direct gaps over 1.2 eV, it missed the refractive index measured below the gap by 3% on average, while Abbe numbers were about a quarter too high, and absorption near the edge was often only half the measured."}, "notes": ["If p, d or f levels of Tl form a band edge, spin–orbit coupling mixes them, which can brighten a weak or forbidden transition, though not one that parity forbids, and can shrink the spread between polarisations.", "The onsets share the error of HSE06's gap. In our tests on nine compounds of Cu with an early transition metal, HSE06 was usually too wide, by 0.3 eV on average, and in two such oxides of Ag it was within 0.25.", "Coordinates of k are in the reciprocal axes of the conventional cell.", "The remaining notes are on the crystal's structure and ground state.", "r²SCAN+rVV10 puts Cu's and Ag's filled d levels too high, so such a compound's gap is typically 0.6 to 1.1 eV too narrow, and can close."], "caution": "Some of these results are doubtful; see the notes after them.", "values": {"refractive_index_at_long_wavelengths": 2.65, "electronic_permittivity": 7.02, "refractive_index_at_589_nm": 2.9, "refractive_index_at_589_nm_by_polarisation": {"along a": 3.05, "along b": 2.84, "along c": 2.81}, "birefringence_at_long_wavelengths": 0.176, "birefringence_at_589_nm": 0.231, "abbe_number": null, "onset_of_direct_absorption_at_1_per_μm_eV": 2.92, "onset_above_band_gap_eV": 0.54, "onset_of_direct_absorption_at_10_per_μm_eV": 3.14, "direct_absorption_at_589_nm_per_μm": 0, "efficiency_of_an_ideal_solar_cell_0.5_μm_thick_by_direct_absorption_percent": 6.8}, "structure": {"origin_choice": 2, "cell": {"a": 5.549, "b": 12.903, "c": 22.633}, "sites": [["Tl", "16g", 0.125, 0.125, 0.447], ["Cu", "8a", 0.125, 0.125, 0.125], ["Nb", "8b", 0.125, 0.125, 0.625], ["S", "32h", 0.1191, 0.274, 0.9324]], "relaxed_in": "r²SCAN+rVV10", "starting_structure": "a calculated one, made by putting other elements into a structure from the Materials Project or the Crystallography Open Database and relaxing it with the learned potential PET-OMat"}, "ground_state": {"method": "r²SCAN+rVV10", "program": "dft", "energy_above_hull_meV_per_atom": 7, "magnetic_order": "none"}, "notes_on_the_results": {"notes": ["Every transition is moved up by 0.65 eV, which makes the least direct gap 2.57 eV, as in HSE06. The band gap in HSE06 is 2.38 eV, and without phonons nothing is absorbed between the two.", "The transition across r²SCAN+rVV10's least direct gap, at a point near k = (0.17, 0, 0), is weak: its Kane energy 2|p|²/m is 0.15 eV, as a mean over polarisations (0.00 along a, 0.44 along b and 0.00 along c). The first transition at that point whose mean Kane energy is 1 eV or more lies 1.08 eV higher.", "Direct absorption that is under 1 per μm, but can still matter in a thick piece, begins at the least direct gap of 2.57 eV.", "Some polarisation reaches 1 per μm at 2.61 eV, and at 3.01 eV all of them do, a spread of 0.40 eV. By axis, it is first reached at 3.01 eV along a, 2.61 eV along b and 2.94 eV along c.", "Up to 10 eV, the mean ε₂, smoothed by 0.1 eV, has peaks of 9.8 at 4.5 eV and 10 at 6.3 eV.", "The mean index rises by 0.2658 from 656 to 486 nm, for an Abbe number of 7.2, which doesn't count, since the crystal absorbs at or near those wavelengths.", "Sunlight (AM1.5G) offers 7.8 mA/cm² above the band gap of 2.38 eV, of which a film 500 nm thick on a mirror, with no reflection at its front, absorbs 3.6 by direct transitions. With only the radiative loss of a perfect absorber with that gap, a film's efficiency would be 6.8%.", "Spin–orbit coupling, which is left out, narrows the least direct gap by 0.08 eV, and may move the onsets by as much."]}, "run_times": {"this_property": ["HSE06 single point with band energies (16 atoms, 30 k-points, bands at 7 k-points): 36 s on 16 vCPUs (AMD EPYC).", "r²SCAN+rVV10 single point with independent-particle optics (16 atoms, 48 k-points, 24-point k-mesh for the optics, 166 bands, k·p interpolation between the k-points): 2.5 min on 4 vCPUs (Intel Xeon).", "r²SCAN+rVV10 single point with independent-particle optics (16 atoms, 48 k-points, 1 k-point for the optics, 39 empty bands): 68 s on 4 vCPUs (Intel Xeon).", "Together these used 24 vCPU-minutes."]}}